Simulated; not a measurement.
{"formula": "Fe7PtN2", "space_group": "Fm-3m", "property": "plasma frequency and Fermi velocity", "method": {"name": "r²SCAN", "program": "The DFT code and BoltzTraP2 26.3.1", "known_error": "In our tests on 28 metals, its plasma frequencies missed the measured ones by 13% in the median and were mostly too high, most of all in the magnets Fe and FeSn, at 1.7 and 2.6 times the measured."}, "notes": ["BoltzTraP2 interpolated the bands from 72 irreducible k-points. The sums over the Fermi surface are at 300 K, without spin–orbit coupling. The plasma frequency is Drude's, unscreened. All electrons are taken to have one mean free path λ, which isn't calculated. Correlations that make electrons heavier are left out.", "These are the figures of the magnetic order that is given, and can change much with that order.", "The remaining notes are on the crystal's structure and ground state.", "r²SCAN can give a metal moments that are too large, or that the real one lacks, and can choose the wrong order."], "structure": {"cell": {"a": 7.642}, "sites": [["Fe", "4a", 0, 0, 0], ["Fe", "24d", 0, 0.25, 0.25], ["Pt", "4b", 0.5, 0.5, 0.5], ["N", "8c", 0.25, 0.25, 0.25]], "relaxed_in": "r²SCAN", "starting_structure": "a calculated one, made by putting other elements into a structure from the Materials Project or the Crystallography Open Database and relaxing it with the learned potential PET-OMat"}, "values": {"plasma_frequency_eV": 2.69, "rms_fermi_velocity_1e5_m_per_s": 2.77, "resistivity_times_mean_free_path_1e-16_ohm_m2": 24.5, "spin_polarisation_of_current_percent": 60}, "ground_state": {"method": "r²SCAN", "program": "dft", "energy_above_hull_meV_per_atom": 11, "magnetic_order": "ferromagnetic"}, "notes_on_the_results": {"notes": ["The mean plasma frequency is 2.40 eV for the majority spin and 1.21 eV for the minority spin, which add in squares. In these sums the two spins have 0.10 and 0.30 states per eV and atom, with root-mean-square velocities of 4.88 and 1.45 × 10⁵ m/s. With one relaxation time, the current's spin polarisation is 60%, in favour of the majority spin."]}, "run_times": {"this_property": ["r²SCAN single point with band energies (10 atoms, 9×9×9 k-mesh, bands at 35 k-points, spin-polarised): 20 s on 4 vCPUs (AMD EPYC).", "r²SCAN single point with band energies, 2 runs (10 atoms, 9×9×9 k-mesh, spin-polarised): 20 s (bands at 72 k-points) and 20 s (bands at 320 k-points) on 16 vCPUs.", "BoltzTraP2, band interpolation and Boltzmann transport, 2 runs (10 atoms): 11 s (12 bands, 72 irreducible k-points) and 16 s (11 bands, 35 irreducible k-points) on 4 vCPUs (AMD EPYC).", "Together these used 14 vCPU-minutes."]}}